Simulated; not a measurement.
{"formula": "Y6SiAs2S3", "space_group": "C2/m", "property": "orbital make-up of the electronic states", "method": {"name": "r²SCAN, with Löwdin's projections of the states", "program": "our DFT code", "known_error": "In our tests on 61 crystals, our DFT code and VASP agreed within 0.05 eV on a centre and 1 point on a share nine times in ten, but another choice of orbitals often changes a share by 10 to 60% of itself, and typically moves a centre by 0.1 eV, or by 0.3 for an early metal's d and 0.7 for a metal's p."}, "notes": ["Our DFT code projects the states on free atoms' orbitals, made orthogonal by Löwdin's method, and our own script averages over energy, so counts and shares are approximate.", "A shell's centre is the mean energy of the middle 80% of its filled states, over all its element's atoms, and its marks are the means around their 10% and 90% points. Its count includes its share of the bonds, so a formally empty shell has one too.", "Energies are from the Fermi level, and states are counted down to −17 eV. A shell may have gaps between its marks, so its centre is a mean and needn't be a level. Weight in a distant band can pull a mark far out, and the centre too.", "Densities of states are of both spins, and are converged to about 5%, except beside narrow peaks and in dips. Those at the Fermi level are averaged over about 0.1 eV, so beside a steep edge they take in its tail.", "The rest of the states lies in shells that aren't named, such as most elements' outer s, or in no orbital, as between the atoms. Most metals' empty p shells aren't projected on, so their neighbours' counts and shares take in part of that weight.", "The d shell of Y is wide enough to take in part of the neighbours' states, so its weight in the filled states and at the Fermi level can be too high."], "structure": {"cell": {"a": 17.544, "b": 4.031, "c": 8.052, "beta": 102.94}, "sites": [["Y", "4i", 0.1639, 0, 0.0815], ["Y", "4i", 0.1665, 0, 0.5828], ["Y", "4i", 0.4996, 0, 0.2448], ["Si", "2a", 0, 0, 0], ["As", "4i", 0.3327, 0, 0.6654], ["S", "2c", 0, 0, 0.5], ["S", "4i", 0.332, 0, 0.1676]], "relaxed_in": "r²SCAN", "starting_structure": "a calculated one from the Alexandria database"}, "values": {"filled_shells": {"Y 4d": {"electrons_per_atom": 2.0, "centre_eV": null, "lower_mark_eV": null, "upper_mark_eV": -0.7}, "Si 3p": {"electrons_per_atom": 3.2, "centre_eV": -1.89, "lower_mark_eV": -3.4, "upper_mark_eV": -1.2}, "As 4s": {"electrons_per_atom": 1.5, "centre_eV": -11.3, "lower_mark_eV": -11.6, "upper_mark_eV": -10.8}, "As 4p": {"electrons_per_atom": 3.9, "centre_eV": -3.16, "lower_mark_eV": -4.4, "upper_mark_eV": -2.2}, "S 3p": {"electrons_per_atom": 4.7, "centre_eV": -5.07, "lower_mark_eV": -5.9, "upper_mark_eV": -3.9}}, "states_at_the_fermi_level_per_eV_per_atom": 0.25, "mean_states_per_eV_per_atom_in_ranges_from_the_fermi_level": {"−1.5 to 0 eV": 0.18, "−0.3 to 0 eV": 0.24, "0 to 0.3 eV": 0.29, "0 to 1.5 eV": 0.44}, "shares_at_the_fermi_level_percent": {"Y 4d": 80, "S 3p": 5, "As 4p": 5, "Si 3p": 4, "the rest": 6}, "states_at_the_fermi_level_per_eV_per_atom_of_its_element": {"Y 4d": 0.41, "Si 3p": 0.12, "As 4s": 0.002, "As 4p": 0.075, "S 3p": 0.054}}, "ground_state": {"method": "r²SCAN", "program": "our DFT code", "energy_above_hull_meV_per_atom": 18, "magnetic_order": "none"}, "notes_on_the_results": {"notes": ["Part of Y 4d lies far down, among the s bands, which pull its lower mark down to −9.6 eV, and can pull its centre too, which comes out at −3.55 eV, so neither is given as a value.", "Within 1.5 eV of the Fermi level the density of states, per eV and atom and averaged over about 0.1 eV, is highest (0.68) at the upper end of that range. Within 1.5 eV of the Fermi level it is lowest (0.10) at −0.85 eV."]}, "run_times": {"this_property": ["Our DFT code, r²SCAN single point with density of states (12 atoms, 405 k-points, 2,601-point k-mesh for the density of states): 75 s on 16 vCPUs (AMD EPYC)."]}}